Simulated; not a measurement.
{"formula": "CaH4P2O8", "space_group": "P-1", "property": "Seebeck coefficient against doping and temperature", "of": {"carriers": "electrons"}, "method": {"name": "Boltzmann equation at a constant relaxation time, on r²SCAN's bands with spin–orbit coupling", "program": "The DFT code and BoltzTraP2 26.3.1", "known_error": "In our only tests with gaps over 1 eV in r²SCAN, on three oxides and TiCoSb, whose gaps reach 2.2 eV, it fell short of all 14 measured coefficients, typically by a third."}, "notes": ["BoltzTraP2 interpolated the bands from 223 k-points that symmetry leaves distinct, and misses further points near the edges by about 1 meV.", "Each mass is that of one parabolic band with as many electrons and the same conductivity or Seebeck coefficient.", "The values without an axis are for grains of all orientations side by side. In so low a symmetry the axes are the conductivity's principal ones, which are found anew at each doping and temperature.", "While one sign of carrier conducts, the coefficient depends on how the relaxation time changes with energy, and not on its length. The second set of values has scattering in proportion to the density of states, which in doped crystals missed measurements by more, nearly always falling short, and sometimes had the wrong sign.", "The highest power factor is sought among the dopings of 10¹⁷ to 10²¹ per cm³ that give the coefficient the carriers' own sign, and leave the Fermi level within 0.5 eV of the gap.", "Doping only moves the Fermi level in the static crystal's bands, which is crude at 10²¹ per cm³. Phonon drag and polarons are left out, and whether the crystal can be so doped or so heated isn't calculated.", "The remaining notes are on the crystal's structure and ground state.", "The gap in r²SCAN is typically 20 to 30% too narrow, by our tests."], "caution": "Some of these results are doubtful; see the notes after them.", "values": {"net_doping_per_cm3": [1e+18, 1e+19, 1e+20, 1e+21], "seebeck_coefficient_microvolt_per_K": {"300 K": [-408, -217, -70, null], "600 K": [-498, -302, -127, null], "900 K": [-551, -354, -170, null]}, "seebeck_coefficient_with_scattering_by_density_of_states_microvolt_per_K": {"300 K": [-359, -174, -46, null], "600 K": [-450, -256, -91, null], "900 K": [-502, -306, -127, null]}, "seebeck_coefficient_by_axis_microvolt_per_K": {"best conducting": {"300 K": [-408, -217, -71, null], "600 K": [-498, -303, -127, null], "900 K": [-552, -355, -170, null]}, "second": {"300 K": [-408, -217, -70, null], "600 K": [-498, -302, -127, null], "900 K": [-551, -354, -170, null]}, "third": {"300 K": [-408, -217, -70, null], "600 K": [-498, -302, -127, null], "900 K": [-551, -354, -169, null]}}, "conductivity_over_relaxation_time_1e18_per_ohm_m_s": {"300 K": [0.054, 0.54, 5.2, null], "600 K": [0.053, 0.53, 5.1, null], "900 K": [0.051, 0.51, 5.0, null]}, "conductivity_over_relaxation_time_by_axis_1e18_per_ohm_m_s": {"best conducting": {"300 K": [0.055, 0.55, 5.3, null], "600 K": [0.054, 0.53, 5.2, null], "900 K": [0.052, 0.52, 5.1, null]}, "second": {"300 K": [0.054, 0.54, 5.2, null], "600 K": [0.053, 0.53, 5.1, null], "900 K": [0.052, 0.51, 5.0, null]}, "third": {"300 K": [0.053, 0.53, 5.1, null], "600 K": [0.052, 0.51, 5.0, null], "900 K": [0.05, 0.5, 4.9, null]}}, "fermi_level_above_the_conduction_band_bottom_eV": {"300 K": [-0.06, 0.01, 0.15, null], "600 K": [-0.17, -0.04, 0.13, null], "900 K": [-0.3, -0.12, 0.1, null]}, "conductivity_mass_in_electron_masses": {"300 K": [0.52, 0.52, 0.54, null], "600 K": [0.53, 0.54, 0.55, null], "900 K": [0.55, 0.55, 0.56, null]}, "seebeck_mass_in_electron_masses": {"300 K": [0.51, 0.52, 0.52, null], "600 K": [0.52, 0.52, 0.52, null], "900 K": [0.52, 0.52, 0.53, null]}, "highest_power_factor_over_relaxation_time_1e10_W_per_m_K2_s": {"300 K": 3.0, "600 K": 8.3, "900 K": 15}, "doping_at_that_power_factor_per_cm3": {"300 K": 3e+19, "600 K": 9e+19, "900 K": 2e+20}, "seebeck_coefficient_at_that_power_factor_microvolt_per_K": {"300 K": -131, "600 K": -134, "900 K": -133}, "gap_of_these_bands_eV": 6.53}, "structure": {"cell": {"a": 5.551, "b": 7.545, "c": 8.225, "alpha": 110.09, "beta": 109.1, "gamma": 93.41}, "sites": [["Ca", "2i", 0.1872, 0.8133, 0.4177], ["H", "1a", 0, 0, 0], ["H", "1h", 0.5, 0.5, 0.5], ["H", "2i", 0.1434, 0.6242, 0.7705], ["H", "2i", 0.2384, 0.4834, 0.0087], ["H", "2i", 0.4124, 0.1766, 0.0629], ["P", "2i", 0.1725, 0.2345, 0.3116], ["P", "2i", 0.4833, 0.2429, 0.8418], ["O", "2i", 0.0346, 0.4159, 0.3218], ["O", "2i", 0.0416, 0.1023, 0.3725], ["O", "2i", 0.1623, 0.1376, 0.1111], ["O", "2i", 0.2338, 0.3194, 0.8141], ["O", "2i", 0.2784, 0.6032, 0.1227], ["O", "2i", 0.4353, 0.7887, 0.968], ["O", "2i", 0.4561, 0.3286, 0.4423], ["O", "2i", 0.4886, 0.073, 0.6814]], "relaxed_in": "r²SCAN", "starting_structure": "a calculated one from the Materials Project"}, "ground_state": {"method": "r²SCAN", "program": "dft", "energy_above_hull_meV_per_atom": 0, "magnetic_order": "none"}, "notes_on_the_results": {"notes": ["The bands have a gap of 6.53 eV, against a gap of 6.53 eV without spin–orbit coupling.", "Within 0.3 eV of their bottom, the conduction bands have minima at Γ (one valley).", "A null Seebeck coefficient at one doping is where the Fermi level would lie over 0.5 eV beyond the gap, which wasn't calculated.", "The remaining notes are on the crystal's structure and ground state.", "Learned potentials relaxed some other structures of this formula and put them higher, and DFT didn't calculate them, so one may still be lower."]}, "run_times": {"this_property": ["r²SCAN+SOC single point with band energies, 3 runs (30 atoms, 36 k-points): from 51 s (bands at 68 k-points) to 64 s (bands at 71 k-points) on 16 vCPUs (AMD EPYC), summing to 2.9 min.", "BoltzTraP2, band interpolation and Boltzmann transport (30 atoms, 13 bands, 223 irreducible k-points): 7 s on 4 vCPUs (AMD EPYC).", "BoltzTraP2, band interpolation and search for valleys (30 atoms, 13 bands, 223 irreducible k-points): 4 s on 4 vCPUs (AMD EPYC).", "Together these used 47 vCPU-minutes."]}}